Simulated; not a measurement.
{"formula": "Y2MgSe4", "space_group": "Fd-3m", "property": "point defect", "of": {"defect": "Al on Mg's site"}, "method": {"name": "HSE06 supercell at one k-point, with the atoms held where r²SCAN+rVV10 left them after a search in PBEsol, and corrected for its size", "program": "VASP 6.6.1, with our DFT code for the band gap and the permittivities, and pydefect 0.10.1 for the correction", "known_error": "Twenty donors' levels were 0.13 eV from measured ones on average, but the eight deeper than 0.1 eV were 0.3 off and the worst 1.2."}, "notes": ["Charges from +1 to −1 were calculated, in a supercell of 56 atoms whose images lie 11.6 Å apart. There, at one mean-value k-point, away from Γ, VASP relaxed nine defect structures with PBEsol, and then, with r²SCAN+rVV10, the best at each charge that the defect held. A relaxation stops, often at its first step in the second functional, once it is predicted to gain under 4 meV more in the first or 8 meV in the second, and that gain is counted. One that runs out of steps may have up to 50 meV left. The size correction (after Kumagai and Oba) uses a static permittivity of 12.1.", "Only the nearest neighbours are listed, so longer bonds may be left out.", "A shallow level's depth isn't the hybrid's own, since the model takes its mass and permittivity from the study in r²SCAN.", "The remaining notes are on the crystal's structure and ground state.", "The gap in r²SCAN+rVV10 is typically 20 to 30% too narrow, by our tests."], "caution": "Some of these results are doubtful; see the notes after them.", "values": {"host_band_gap_eV": 2.17, "stable_charges": [1, 0], "transition_levels": [{"charges": "+1/0", "above_valence_band_eV": 2.13, "below_conduction_band_eV": 0.04, "kind": "shallow donor"}]}, "structure": {"origin_choice": 2, "cell": {"a": 11.588}, "sites": [["Y", "16c", 0, 0, 0], ["Mg", "8b", 0.375, 0.375, 0.375], ["Se", "32e", 0.2459, 0.2459, 0.2459]], "relaxed_in": "r²SCAN+rVV10", "starting_structure": "a calculated one from the Materials Project"}, "ground_state": {"method": "r²SCAN+rVV10", "program": "our DFT code", "energy_above_hull_meV_per_atom": 7, "magnetic_order": "none"}, "notes_on_the_results": {"notes": ["VASP then ran HSE06 on three of the defect's structures and on the perfect cell, with the atoms held. Those are the states that were stable in r²SCAN or might become so, and the hybrid hasn't tested any other charge. The valence-band top is the perfect cell's highest level, moved by r²SCAN's step from its k-point to the true top, and the gap of 2.2 eV is HSE06's by our DFT code.", "As the Fermi level rises through the gap, the defect's charge goes from +1 to 0. (+1/0) is shallow: no deeper state of its electron was found, and a hydrogen-like model with a calculated band mass of 0.39 free-electron masses binds it by roughly 0.036 eV. No negative state was found to be stable in the gap (though the crossing (+1/−1) lies only 0.17 eV inside the conduction band).", "Counting from the valence-band top, the study from r²SCAN+rVV10's energies, in the same gap, has (+1/0) shallow, about 0.036 eV from the conduction-band bottom by a hydrogen-like model.", "At a charge of +1, it has 4 Se at 2.44 Å, where Mg had 4 Se at 2.59 Å.", "At a charge of −1 the extra electrons spread widely from each of the search's usual starting structures that settled in PBEsol, whose conduction band lies too low. So three distorted starting structures were relaxed again at a k-point where that band lies 0.68 eV higher. None gave a settled structure with those electrons localised in the gap. A DX centre isn't ruled out."]}, "run_times": {"this_property": ["Our DFT code, r²SCAN single point, 2 runs (14 atoms): 11 s (3×3×3 k-mesh) and 12 s (5×5×5 k-mesh) on 4 vCPUs (AMD EPYC).", "Our DFT code, r²SCAN single point with band energies, 3 runs (14 atoms): from 8 s (3×3×3 k-mesh, bands at 2 k-points) to 14 s (3×3×3 k-mesh, bands at 22 k-points) on 4 vCPUs (AMD EPYC), summing to 35 s.", "Our DFT code, HSE06 single point (14 atoms, 3×3×3 k-mesh): 29 s on 16 vCPUs (AMD EPYC).", "Our DFT code, r²SCAN DFPT Γ-point phonons, permittivity and Born charges with their ground state (14 atoms, 4×4×4 k-mesh, further k-points of its own for the field's response): 64 s on 16 vCPUs (AMD EPYC).", "pydefect, finite-size charge corrections, 11 runs: 2 to 3 s each on 4 vCPUs, summing to 23 s.", "Its runs, timed or not, include those on the perfect crystal, and the semilocal search for the defect's structures."]}}